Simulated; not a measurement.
{"formula": "RbEuMo2O8", "space_group": "P4/nnc", "property": "band gap", "method": {"name": "HSE06, without phonons or spin–orbit coupling", "program": "dft", "known_error": "We have no test on trivalent europium, whose empty 4f level may set the gap, and in our tests on three chalcogenides of divalent europium, whose gaps start from 4f levels, HSE06 was 1 to 1.5 eV narrower than the measured gap."}, "notes": ["The least direct gap is taken within one spin.", "HSE06 with spin–orbit coupling isn't set up here for magnets.", "Spin–orbit coupling, which is left out, splits a partly filled f shell, and may change this gap markedly.", "The remaining notes are on the crystal's structure and ground state.", "r²SCAN puts Eu's filled 4f levels too high, which narrows the gap of a compound of divalent Eu or closes it, and its volume can be 5% too small. It also binds trivalent Eu too weakly, by about 0.6 eV for each Eu atom beyond its usual error, in our test against measurement.", "r²SCAN can choose the wrong magnetic order, or give one to a crystal that really has none."], "caution": "The crystal's structure or ground state is in some doubt; see the notes after the results.", "values": {"band_gap_eV": 3.1, "gap_type": "indirect, but nearly direct", "valence_top_at": "A", "conduction_bottom_at": "Γ", "least_direct_gap_eV": 3.12, "least_direct_gap_at": "Γ", "band_gap_with_spin_orbit_eV": null}, "structure": {"origin_choice": 2, "cell": {"a": 6.302, "c": 9.475}, "sites": [["Rb", "2a", 0.25, 0.25, 0.25], ["Eu", "2b", 0.25, 0.25, 0.75], ["Mo", "4d", 0.25, 0.75, 0], ["O", "16k", 0.0527, 0.6405, 0.111]], "relaxed_in": "r²SCAN", "starting_structure": "a guess, made by putting other elements into another crystal's structure, and relaxing or resizing it with learned potentials"}, "ground_state": {"method": "r²SCAN", "program": "dft", "energy_above_hull_meV_per_atom": 0, "band_gap_eV": 0.58, "magnetic_order": "ferromagnetic", "kind_of_order_is_decided_in_this_method": false}, "notes_on_the_results": {"notes": ["Both edges belong to the majority spin.", "The remaining notes are on the crystal's structure and ground state.", "Its Eu has a moment of about 6 μB, which marks it as trivalent, or nearly so. The real trivalent ion has no moment in its ground state, since its orbital moment, which is left out here, cancels its spin. r²SCAN also puts its one empty majority-spin 4f level at or just above the Fermi level, which closes any real gap or makes it far too narrow.", "The magnetic order is undecided, since the lowest states are too close to rank with confidence."]}, "run_times": {"this_property": ["HSE06 single point (24 atoms, 32 k-points, spin-polarised): 56 s on 16 vCPUs (Intel Xeon)."]}}